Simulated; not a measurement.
{"formula": "CuSCN", "space_group": "Pbca", "property": "relaxed structure and ground state", "method": {"name": "PBE", "program": "VASP 6.6.1", "in_general": "The crystal is relaxed with density functional theory in VASP, a plane-wave PAW code, using PBE, a GGA functional, with spin. DFT starts from a learned potential's guess (PET-MAD or PET-OMat) where that lies near the starting structure, and from the starting structure too where the guess goes far. A few collinear magnetic orders are tried wherever a moment survives, and the relaxation keeps the starting symmetry unless such an order lowers it. All this is at 0 K, for perfectly ordered crystals, without zero-point energy, spin–orbit coupling, a Hubbard U or long-range dispersion forces. VASP gives the energies, forces and stresses, and our own optimiser moves the atoms and the cell, with the stress corrected for the finite cutoff."}, "structure": {"cell": {"a": 6.71, "b": 11.026, "c": 7.27}, "sites": [["Cu", "8c", 0.1472, 0.1857, 0.1525], ["C", "8c", 0.1389, 0.576, 0.794], ["N", "8c", 0.1234, 0.0217, 0.2315], ["S", "8c", 0.1658, 0.7155, 0.8796]], "relaxed_in": "PBE", "starting_structure": "a calculated one from the Materials Project", "before_relaxation": {"space_group": "Pbca", "cell": {"a": 6.659, "b": 11.005, "c": 7.223}, "sites": [["Cu", "8c", 0.1363, 0.1841, 0.1561], ["C", "8c", 0.1397, 0.5782, 0.7954], ["N", "8c", 0.118, 0.0194, 0.2319], ["S", "8c", 0.1738, 0.7165, 0.8825]]}}, "values": {"volume_Å3_per_atom": 16.81, "density_g_per_cm3": 3.0, "formation_energy_eV_per_atom": 0.179, "band_gap_eV": 2.32, "least_direct_gap_eV": 2.32, "magnetic_order": "none"}, "notes_on_the_results": {"notes": ["Relaxed CuSCN: space group Pbca, 32 atoms in the primitive cell, 16.81 Å³ per atom, 3.00 g/cm³", "Neighbours: Cu has 1 N at 1.90 Å and 3 S (1 at 2.34, 1 at 2.37 and 1 at 2.38 Å) [CuNS₃ tetrahedron, angles 104 to 115°]. C has 1 N at 1.17 Å and 1 S at 1.67 Å (N–C–S 179°). N has 1 C at 1.17 Å and 1 Cu at 1.90 Å (C–N–Cu 169°). S has 1 C at 1.67 Å and 3 Cu (1 at 2.34, 1 at 2.37 and 1 at 2.38 Å). The shortest Cu–Cu distance is 3.64 Å.", "Formation energy: 0.179 eV per atom, from fcc Cu (space group Fm-3m), graphite (space group P6_3/mmc), N₂ molecules and orthorhombic S₈ (space group Fddd).", "Magnetism: no moments survive from a start with parallel spins.", "Band gap (PBE): 2.32 eV, direct, at Γ."]}, "run_times": {"this_calculation": ["The learned potential PET-MAD, first guess at the structure, which DFT may not use (32 atoms): 11 s on 4 vCPUs (Intel Xeon).", "VASP, PBE single point, 2 runs (32 atoms): 1.9 min (12 k-points, spin-polarised, light settings) and 2.5 min (36 k-points) on 32 vCPUs (AMD EPYC).", "The learned potential PET-OMat, finite-difference Hessian to precondition DFT's relaxation (32 atoms): 9 s on 4 vCPUs (Intel Xeon).", "VASP, PBE relaxation (32 atoms, 12 k-points, 5 steps): 5.3 min on 32 vCPUs (AMD EPYC).", "VASP, PBE single point with band energies (32 atoms, 18 k-points, bands at 58 k-points): 6.5 min on 32 vCPUs (AMD EPYC).", "Together these used 8.7 vCPU-hours."]}}